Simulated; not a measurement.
{"formula": "Cs2LiCaBr5", "space_group": "Cmc2_1", "property": "orbital make-up of the electronic states", "method": {"name": "r²SCAN+rVV10, with Löwdin's projections of the states", "program": "our DFT code", "known_error": "In our tests on 61 crystals, our DFT code and VASP agreed within 0.05 eV on a centre and 1 point on a share nine times in ten, but another choice of orbitals often changes a share by 10 to 60% of itself, and typically moves a centre by 0.1 eV, or by 0.3 for an early metal's d and 0.7 for a metal's p."}, "notes": ["Our DFT code projects the states on free atoms' orbitals, made orthogonal by Löwdin's method, and our own script averages over energy, so counts and shares are approximate.", "A shell's centre is the mean energy of the middle 80% of its filled states, over all its element's atoms, and its marks are the means around their 10% and 90% points. Its count includes its share of the bonds, so a formally empty shell has one too.", "Energies are from the valence-band top, and states are counted down to −17 eV. A shell may have gaps between its marks, so its centre is a mean and needn't be a level. Weight in a distant band can pull a mark far out, and the centre too.", "The shares of the highest filled and the lowest empty state are means over any states that are degenerate with them. Those within 0.3 eV can differ, since a flatter band nearby can outweigh that state.", "The empty d shell of Ca is projected on for the shares, and not for the counts.", "The empty d shell of Cs isn't projected on, so the other atoms' shares take in part of that weight.", "The d shell of Ca is wide enough to take in part of the neighbours' states, so its weight in the filled states can be too high.", "These states are calculated without spin–orbit coupling, which would split Br 4p and Cs 5p.", "The remaining notes are on the crystal's structure and ground state.", "The gap of a halide in r²SCAN+rVV10 is typically 25 to 35% too narrow, by our tests."], "caution": "Some of these results are doubtful; see the notes after them.", "structure": {"cell": {"a": 4.429, "b": 20.449, "c": 14.172}, "sites": [["Cs", "4a", 0, 0.1076, 0], ["Cs", "4a", 0, 0.1284, 0.3779], ["Li", "4a", 0, 0.4361, 0.2361], ["Ca", "4a", 0, 0.2079, 0.669], ["Br", "4a", 0, 0.0665, 0.6439], ["Br", "4a", 0, 0.2837, 0.0349], ["Br", "4a", 0, 0.3119, 0.3047], ["Br", "4a", 0, 0.3447, 0.6859], ["Br", "4a", 0, 0.4972, 0.383]], "relaxed_in": "r²SCAN+rVV10", "starting_structure": "a calculated one from the Alexandria database"}, "values": {"filled_shells": {"Cs 5p": {"electrons_per_atom": 6.0, "centre_eV": -6.39, "lower_mark_eV": -6.6, "upper_mark_eV": -6.2}, "Br 4p": {"electrons_per_atom": 5.8, "centre_eV": -1.05, "lower_mark_eV": -2.0, "upper_mark_eV": -0.3}}, "shares_within_0.3_eV_of_the_valence_band_top_percent": {"Br 4p": 96, "the rest": 3}, "shares_within_0.3_eV_of_the_conduction_band_bottom_percent": {"Ca 3d": 58, "Br 4p": 2, "the rest": 40}, "shares_of_the_highest_filled_state_percent": {"Br 4p": 98, "the rest": 2}, "shares_of_the_lowest_empty_state_percent": {"Ca 3d": 64, "Br 4p": 1, "the rest": 35}}, "ground_state": {"method": "r²SCAN+rVV10", "program": "our DFT code", "energy_above_hull_meV_per_atom": 24, "magnetic_order": "none"}, "notes_on_the_results": {"notes": ["The highest energy at which Cs 5p holds most of the states is −6.09 eV, and the next band begins 3.70 eV above that.", "The rest of the states lies in shells that aren't named, such as most elements' outer s, or in no orbital, as between the atoms. At the conduction-band bottom it is so large that the named shells are a poor description. Most metals' empty p shells aren't projected on, so their neighbours' counts and shares take in part of that weight."]}, "run_times": {"this_property": ["Our DFT code, r²SCAN+rVV10 single point with density of states, 2 runs (18 atoms, 108 k-points, 676-point k-mesh for the density of states): 97 s to 3.8 min each on 16 vCPUs.", "Of these, the runs added for the analysis of the shells (methods run: r²SCAN+rVV10) used 60 vCPU-minutes.", "Of these, the runs added for the analysis of the band edges (methods run: r²SCAN+rVV10) used 26 vCPU-minutes.", "A calculation may also rest on runs that weren't added for it."]}}